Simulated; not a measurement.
{"formula": "MgMoNi14", "space_group": "P4/mmm", "property": "Bader charges", "method": {"name": "r²SCAN, with Bader's analysis of the density", "program": "our DFT code", "known_error": "In our tests on over 100 crystals, our DFT code's and VASP's mean charges of an element differed by 0.01 e in the median, and by about 0.3 e at most, in perchlorates, where our DFT code's match a calculation with all the electrons."}, "notes": ["Sites are numbered by element in the order of the structure's list, and are given only where an element's atoms differ by 0.05 e or more.", "A Bader charge is not an oxidation state: in a salt it's usually smaller, and in an alloy it also counts how the atoms share the space.", "Our own script averages the atoms' charges, and gives any maximum of the density on a bond between two like atoms of a non-metal or metalloid to those atoms.", "Electrons between the atoms, as in an electride, count as an atom's unless the density has a maximum there.", "The remaining notes are on the crystal's structure and ground state.", "r²SCAN can give a metal moments that are too large, or that the real one lacks, and can choose the wrong order."], "structure": {"cell": {"a": 5.001, "c": 7.072}, "sites": [["Mg", "1a", 0, 0, 0], ["Mo", "1c", 0.5, 0.5, 0], ["Ni", "1b", 0, 0, 0.5], ["Ni", "1d", 0.5, 0.5, 0.5], ["Ni", "2e", 0, 0.5, 0.5], ["Ni", "2f", 0, 0.5, 0], ["Ni", "8r", 0.2523, 0.2523, 0.2586]], "relaxed_in": "r²SCAN", "starting_structure": "a calculated one from the Alexandria database"}, "values": {"mean_charges_e": {"Mg": 1.6, "Mo": 0.72, "Ni": -0.17}, "charges_of_unlike_sites_e": {"Ni1": -0.03, "Ni2": 0.09, "Ni3": -0.02, "Ni4": -0.39, "Ni5": -0.19}, "mean_basin_volumes_Å3": {"Mg": 4.7, "Mo": 12.9, "Ni": 11.4}}, "ground_state": {"method": "r²SCAN", "program": "our DFT code", "energy_above_hull_meV_per_atom": 39, "magnetic_order": "ferromagnetic"}, "run_times": {"this_property": ["Our DFT code, r²SCAN single point with Bader charges (16 atoms, 1,176 k-points, spin-polarised): 1.9 min on 16 vCPUs (Intel Xeon)."]}}